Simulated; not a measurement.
{"formula": "Y2Ni16Zn", "space_group": "R3m", "property": "magnetocrystalline anisotropy and orbital moments", "method": {"name": "r²SCAN with spin–orbit coupling, in the projected form, by second variation, summed by tetrahedra, without the spins' canting", "program": "dft", "known_error": "On 20 ferromagnetic metals in our tests, given their measured structures and orders, it had the measured easy direction for 16 and the anisotropy constant within a factor of two for 10, but another order can reverse its sign. r²SCAN has no unique form for spins that can tilt. On 60 random magnets with small cells, in the DFT code but with smearing, older PAW data and coarser k-meshes, the spin–orbit part in its multicollinear form, which we trust less, differed from the projected form's by a median of 21%, and had the other sign for 6."}, "notes": ["The anisotropy field is 2K/M, the magnetic hardness is √(K/μ₀M²), and the bound on the energy product is for a coercivity as large as that field.", "The anisotropy is for 0 K, and includes the dipolar energy. We haven't tested the orbital moments against measurements.", "An element's sites are numbered as they come in the structure.", "The remaining notes are on the crystal's structure and ground state.", "r²SCAN can give a metal moments that are too large, or that the real one lacks, and can choose the wrong order."], "structure": {"cell": {"a": 8.237, "c": 11.984}, "sites": [["Y", "3a", 0, 0, 0], ["Y", "3a", 0, 0, 0.3138], ["Ni", "3a", 0, 0, 0.5537], ["Ni", "9b", 0.1657, 0.8343, 0.488], ["Ni", "9b", 0.1671, 0.8329, 0.1431], ["Ni", "9b", 0.166, 0.834, 0.8332], ["Ni", "18c", -0.0001, 0.2948, 0.6543], ["Zn", "3a", 0, 0, 0.7499]], "relaxed_in": "r²SCAN", "starting_structure": "a calculated one from the Alexandria database"}, "values": {"anisotropy_constant_MJ_per_m3": 0.99, "anisotropy_energy_meV_per_magnetic_atom": 0.091, "easy_axis": "c", "direction_is_clear_of_the_k_point_error": true, "anisotropy_field_T": 6.9, "magnetic_hardness_parameter": 3.08, "bound_on_the_energy_product_kJ_per_m3": 26, "spin_magnetisation_T": 0.36, "orbital_moments_μB": {"spins along c": {"Y1": -0.007, "Y2": -0.007, "Ni1": 0.054, "Ni2": 0.042, "Ni3": 0.034, "Ni4": 0.035, "Ni5": 0.044}, "spins along a": {"Y1": -0.004, "Y2": -0.005, "Ni1": 0.038, "Ni2": 0.034, "Ni3": 0.037, "Ni4": 0.034, "Ni5": 0.043}}}, "ground_state": {"method": "r²SCAN", "program": "dft", "energy_above_hull_meV_per_atom": 17, "magnetic_order": "ferromagnetic"}, "notes_on_the_results": {"notes": ["Spin–orbit coupling is added to the collinear state by second variation. In r²SCAN the spin moments within atomic spheres are Y1 −0.09, Y2 −0.08, Ni1 0.51, Ni2 0.55, Ni3 0.53, Ni4 0.50, Ni5 0.58 μB.", "The easy axis is c. Spins at right angles to it, along a, cost 0.091 meV per magnetic atom more, so K = 0.99 MJ/m³, to within about 0.18 from the k-points and how they are summed.", "In meV per magnetic atom, the energy along a less that along c is made of +0.056 from spin–orbit coupling in second variation with smearing, +0.034 from removing the smearing and +0.001 from the dipolar fields between the atoms (without a sample's shape). Half the change in each element's spin–orbit energy is Y +0.002, Ni +0.054, Zn +0.000. That splits what two elements cause together equally between them, and would add up to the first part if second order were exact. The shares leave out what removing the smearing adds, so they are at best a rough guide to which element causes the anisotropy.", "Orbital moments are means over a site's atoms, projected on orthogonalised (Löwdin) atomic orbitals, in second variation, and positive where parallel to the atom's spin.", "The dipolar part is summed over the spin density of the run without spin–orbit coupling. It leaves out each atom's field on itself, taking an atom to be all the points that lie nearest to it.", "In its projected form, r²SCAN sees the spin density only along the direction that is being tested, so a tilt of the spins away from that direction has no exchange field. Symmetry lets the spins cant when they lie along some of these directions. The projected form leaves out the energy of that canting, which can exceed the whole anisotropy, and reverse its sign.", "The finest k-mesh has 4,725 points. The directions' energies are summed on it by tetrahedra, which have no smearing but converge more slowly with the k-mesh. The density, the spin and orbital moments and the elements' shares have a Gaussian smearing of 0.1 eV. The PAW data and the cutoff, of 528 eV, are the defaults of the DFT code."]}, "run_times": {"this_property": ["r²SCAN single point (19 atoms, 175 k-points, spin-polarised): 42 s on 8 vCPUs (Intel Xeon).", "NumPy and SciPy, dipolar sum over the spin density: 8 s on 8 vCPUs (Intel Xeon).", "r²SCAN single point with force-theorem magnetic anisotropy, continued from the converged state, 2 runs (19 atoms, 175 k-points, spin-polarised): 8.3 min (1,400-point k-mesh for the non-self-consistent bands) and 21 min (4,725-point k-mesh for the non-self-consistent bands) on 8 vCPUs (Intel Xeon).", "Together these used 4.0 vCPU-hours."]}}